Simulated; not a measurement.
{"formula": "YPd9Ag2", "space_group": "P4/mmm", "property": "relaxed structure and formation energy", "method": {"name": "r²SCAN", "program": "dft", "known_error": "On alloys and other crystals with few anions or none in our tests, it missed measured formation enthalpies by 0.05 eV per atom and volumes by 1.5% on average. Its competing phases and elements may have used any of our builds. Put on one zero, their energies agreed within 0.13 meV per atom in nine of ten, but about one magnetic run in fifty ended in another state."}, "notes": ["A learned potential took the relaxation's first steps, and DFT finished it. No distortion of lower symmetry was looked for, except any that an order of spins or orbitals brings, so the crystal may be unstable against one.", "The hull is built from a list of measured and predicted phases of these elements, in the same method. Most of those were relaxed by a learned potential and then loosely by DFT, which in a few left the potential's cell as it was.", "In our tests the cohesive energies of 22 transition metals missed by 0.4 eV per atom on average, and a compound carries its elements' errors in proportion.", "The states at the Fermi level are averaged over about 0.1 eV.", "A label such as Pd1 counts that element's sites, in the structure's order.", "The formation energy is relative to hcp Y (ferromagnetic in r²SCAN, unlike the real metal; the moments lower that metal by about 40 meV per Y atom), fcc Pd (ferromagnetic in r²SCAN, unlike the real metal; the moments lower that metal by about 10 meV per Pd atom) and fcc Ag.", "Our list of phases has no other structure of this formula, so none was compared.", "This is the lowest state found from ten collinear starts."], "structure": {"cell": {"a": 4.016, "c": 11.932}, "sites": [["Y", "1a", 0, 0, 0], ["Pd", "1c", 0.5, 0.5, 0], ["Pd", "2e", 0, 0.5, 0.5], ["Pd", "2h", 0.5, 0.5, 0.3368], ["Pd", "4i", 0, 0.5, 0.1741], ["Ag", "2g", 0, 0, 0.3387]], "relaxed_in": "r²SCAN", "before_relaxation": {"source": "a calculated one from the Alexandria database", "space_group": "P4/mmm", "cell": {"a": 4.057, "c": 12.068}, "sites": [["Y", "1a", 0, 0, 0], ["Pd", "1c", 0.5, 0.5, 0], ["Pd", "2e", 0, 0.5, 0.5], ["Pd", "2h", 0.5, 0.5, 0.3364], ["Pd", "4i", 0, 0.5, 0.1737], ["Ag", "2g", 0, 0, 0.3384]]}}, "values": {"formation_energy_eV_per_atom": -0.307, "energy_above_hull_meV_per_atom": 18, "cohesive_energy_eV_per_atom": 4.2, "band_gap_eV": 0.0, "states_at_fermi_level_per_eV_per_atom": 0.87, "unenhanced_sommerfeld_coefficient_mJ_per_K2_per_mol_of_atoms": 2.05, "density_g_per_cm3": 10.89, "volume_Å3_per_atom": 16.04, "magnetic_order": "none", "dimensions_of_bonding": 3, "is_polar": false, "nearest_neighbours_Å": {"Pd–Ag": 2.78, "Pd–Pd": 2.79, "Y–Pd": 2.84}, "neighbours": {"Y": "12 Pd (4 at 2.84 and 8 at 2.89 Å) [cuboctahedron]", "Pd1": "4 Y at 2.84 Å and 8 Pd at 2.89 Å [cuboctahedron]", "Pd2": "4 Ag at 2.78 Å and 8 Pd (4 at 2.80 and 4 at 2.84 Å) [cuboctahedron]", "Pd3": "8 Pd (4 at 2.79 and 4 at 2.80 Å) and 4 Ag at 2.84 Å [cuboctahedron]", "Pd4": "8 Pd (2 at 2.79, 4 at 2.84 and 2 at 2.89 Å), 2 Ag at 2.81 Å and 2 Y at 2.89 Å [cuboctahedron]", "Ag": "12 Pd (4 at 2.78, 4 at 2.81 and 4 at 2.84 Å) [cuboctahedron]"}, "shortest_distances_of_other_pairs_Å": {"Ag–Ag": 3.85}, "lowest_mixture_of_other_formulas": [{"formula": "YPd7", "space_group": "Fm-3m", "share_of_atoms": 0.667, "formation_energy_eV_per_atom": -0.448, "structure_is_by_analogy": true}, {"formula": "PdAg", "space_group": "R-3m", "share_of_atoms": 0.333, "formation_energy_eV_per_atom": -0.076, "structure_is_from": "the Materials Project"}], "energy_above_that_mixture_meV_per_atom": 18}, "run_times": {"relaxation_and_ground_state": ["The learned potential PET-MAD, first guess at the structure, which DFT may not use (12 atoms): 11 s on 4 vCPUs (Intel Xeon).", "r²SCAN single point, 16 runs (12 atoms): from 8 s (243 k-points, light settings) to 67 s (243 k-points, spin-polarised, light settings) on 4 vCPUs, summing to 6.8 min.", "r²SCAN single point, 9 runs (spin-polarised): from 12 s to 57 s (both of those: 12 atoms, 243 k-points, light settings) on 16 vCPUs, summing to 4.3 min.", "r²SCAN relaxation, 2 runs (12 atoms, 196 k-points, spin-polarised): 20 s (4 steps) and 51 s (5 steps) on 16 vCPUs.", "r²SCAN single point with band energies (12 atoms, 256 k-points, bands at 115 k-points): 13 s on 16 vCPUs (Intel Xeon).", "Together these used 2.0 vCPU-hours."]}}